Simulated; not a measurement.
{"formula": "Ba2InF7", "space_group": "P2_1/c", "property": "effective masses", "method": {"name": "r²SCAN without spin–orbit coupling or phonons, as the bare bands' conductivity masses, averaged over each edge's carriers at 300 K", "program": "The DFT code and BoltzTraP2 26.3.1", "known_error": "We have no test on bands as narrow as its holes', whose masses depend strongly on the functional, and whose real carriers often hop as small polarons, while in our tests the electrons' masses of 12 semiconductors were 8% off HSE06's."}, "notes": ["A carrier's mass is the harmonic mean over directions.", "The distance to the next band is the least at one k-point, among the states within 0.1 eV of the edge.", "A density-of-states mass gives the effective density of states at 300 K, and can lie under the conductivity mass where a band isn't parabolic.", "Values are capped at 50 mₑ. A heavier mass is only rough, and the interpolation's noise can make it far too light.", "Coordinates of k are in the reciprocal axes of the conventional cell.", "The remaining notes are on the crystal's structure and ground state.", "The gap of a halide in r²SCAN is typically 25 to 35% too narrow, by our tests."], "caution": "Some of these results are doubtful; see the notes after them.", "values": {"electron_mass_mₑ": 0.63, "electron_masses_by_direction_mₑ": {"along b": 0.6, "at 9° from a": 0.62, "at 9° from the normal to the ab plane": 0.66}, "electron_density_of_states_mass_mₑ": 0.62, "effective_density_of_conduction_states_at_300_K_per_cm3": 1.2e+19, "conduction_bottom_at": "Γ", "distance_to_the_next_conduction_band_eV": 0.59, "hole_mass_mₑ": "over 50", "hole_masses_by_direction_mₑ": {"at 21° from [101]": 50, "along b": "over 50", "at 2° from [10−1]": "over 50"}, "hole_density_of_states_mass_mₑ": 27, "effective_density_of_valence_states_at_300_K_per_cm3": 3.6e+21, "valence_top_at": "zone-boundary point k = (0.5, 0, 0)", "distance_to_the_next_valence_band_eV": 0.0}, "structure": {"cell": {"a": 5.736, "b": 12.905, "c": 8.69, "beta": 90.37}, "sites": [["Ba", "4e", 0.239, 0.2188, 0.4478], ["Ba", "4e", 0.241, 0.5614, 0.322], ["In", "4e", 0.2777, 0.6245, 0.7838], ["F", "4e", 0.0228, 0.6055, 0.5981], ["F", "4e", 0.0241, 0.7511, 0.8025], ["F", "4e", 0.1973, 0.6329, 0.02], ["F", "4e", 0.2132, 0.0376, 0.2796], ["F", "4e", 0.3931, 0.0737, 0.6279], ["F", "4e", 0.4837, 0.7357, 0.2971], ["F", "4e", 0.4861, 0.6067, 0.5797]], "relaxed_in": "r²SCAN", "starting_structure": "a calculated one from the Open Quantum Materials Database"}, "ground_state": {"method": "r²SCAN", "program": "dft", "energy_above_hull_meV_per_atom": 4, "magnetic_order": "none"}, "notes_on_the_results": {"notes": ["Holes, whose edge lies at the zone-boundary point k = (0.5, 0, 0): 49.7 mₑ at 21° from [101], 89 along b and 95 at 2° from [10−1], with a harmonic mean of 71. Their density-of-states mass, with all bands and valleys, is 27.3 mₑ. At the edge's own wavevector, the next band lies 0.02 eV lower. Among the states within 0.1 eV of the edge, that vertical distance falls to zero.", "HSE06 puts the valence top at zone-boundary point k = (0.5, 0.5, −0.5), so the holes' masses may differ from these.", "The interpolation failed our checks on a uniform k-mesh of 84 points, so these masses are from one of 240, with any finer points near the band edges."]}, "run_times": {"this_property": ["r²SCAN single point with band energies, 12 runs (40 atoms, 16 k-points): from 18 s (bands at 33 k-points) to 2.4 min (bands at 320 k-points) on 16 vCPUs, summing to 13 min.", "BoltzTraP2, band interpolation and Boltzmann transport (40 atoms, 28 bands, 293 irreducible k-points): 27 s on 4 vCPUs (AMD EPYC).", "BoltzTraP2, band interpolation and Boltzmann transport (40 atoms, 28 bands, 1,087 irreducible k-points): 66 s on 32 vCPUs (AMD EPYC).", "Together these used 4.1 vCPU-hours."]}}